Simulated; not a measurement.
{"title": "B in place of Ga, by its depth in GaAs(001)-β2(2×4)", "sort": "surface segregation", "process": "epitaxy on GaAs from the vapour, or its doping, pretreatment or contamination", "equation": "B (deep) + Ga (shallow) → B (shallow) + Ga (deep)", "surface": "GaAs(001)-β2(2×4): two As dimers on top and one in a trench. It is clean.", "series": [{"series": "surface segregation, as the dopant changes (its sublattice: cation sites; crystal: GaAs; face: (001)-β2(2×4); cover: none)", "what_changes": "the dopant", "here": "B"}, {"series": "surface segregation, as the face changes (dopant: B; its sublattice: cation sites; crystal: GaAs; cover: none)", "what_changes": "the face", "here": "(001)-β2(2×4)"}], "method": {"slab": "The slab has 11 atomic layers, and was built at the bulk's r²SCAN+rVV10 lattice constants. Its lowest two layers are held, as is the underside's ending of H on three dangling bonds in four. The top's reconstruction and cover were chosen, and weren't tested against others. The dopant was relaxed from the lattice's sites. No other form, such as an interstitial, was searched for. For this record DFT relaxed all but the 56 held atoms of the slab's 188 (Ga₇₅BAs₈₈H₂₄), in a periodic cell of 15.97 by 15.97 Å at 90° (2.55 nm²) that is 27.5 Å high.", "dft": "Plane-wave PAW DFT in our DFT code, with a cutoff of 510 eV (around which the plane waves fade out), the single k-point (0.25, 0.25), Gaussian smearing of 0.02 eV and a dipole correction. Structures were converged on r²SCAN+rVV10's own forces, to 0.03 eV/Å unless a doubt says otherwise, by our optimiser, in which a learned potential only chooses the next point. Each energy is then a single point with a search for lower electronic states, magnetic ones included. The values in HSE06-D3(BJ), rev-vdW-DF2, RPBE and ωB97M-V are such single points on r²SCAN+rVV10's structures, and not those methods' own minima or saddles. RPBE has no dispersion term, so can put a state that dispersion binds, as it does a large adsorbed molecule, far too high.", "search": "Each slab was relaxed by DFT from the built lattice, with no search for rebuilt forms, so a lower form may exist."}, "known_errors": ["This sort of step missed our check against measurements. Against 6 measured segregation enthalpies on Si(001) and Ge(001), r²SCAN+rVV10 was off by 0.29 eV on average (53% of their mean size), and too low in 4. On the same structures the error was 0.30 eV (53%) in HSE06-D3(BJ), 0.26 eV (47%) in rev-vdW-DF2, 0.28 eV (51%) in RPBE. Of 9 differences over 0.3 eV between those cases, r²SCAN+rVV10 had the right sign in 8, and was off by 0.39 eV (72%) on average. The references are all one laboratory's, from growth that may not have reached equilibrium, and no compound was checked.", "On our structures, mostly of non-metals, VASP's single points repeated 133 of r²SCAN+rVV10's barriers to 0.008 eV on average (1% of their mean size), and 159 reaction energies to 0.012 eV (1%). A finer k-mesh moved such values by under 0.01 eV on average (under 1%), and by 0.17 eV at most.", "Segregation energies can depend more on the k-mesh than that average, where the dopant gives a carrier. A dopant can also give its carrier to the surface's own states, and its energy then needn't have levelled off by the deep reference's layer.", "Energies are electronic ones, extrapolated to no smearing, with no zero-point, thermal or entropy terms and no spin–orbit coupling. They hold for this slab and coverage, and the slab's size wasn't varied for this case."], "values": [{"quantity": "segregation energy to the second atomic layer (a fourfold site)", "definition": "The neutral slab's energy with the B atom there, less that with it in the sixth atomic layer, so it's negative where the shallower site is favoured. There is one B atom to 255 Å² of the face, so neither state is the dilute bulk's. Where a layer has several such sites, the lowest counts.", "eV": {"r²SCAN+rVV10": 0.19, "HSE06-D3(BJ)": 0.16, "rev-vdW-DF2": 0.19, "RPBE": 0.23, "ωB97M-V": 0.17}, "agreement": "The slab's 4 methods with dispersion agree on the sign, and span 0.03 eV, or 16% of r²SCAN+rVV10's value. RPBE, without dispersion, has the same sign as r²SCAN+rVV10."}, {"quantity": "segregation energy to the second atomic layer (a threefold site)", "definition": "As for the value before, at this site.", "eV": {"r²SCAN+rVV10": -0.09, "HSE06-D3(BJ)": -0.05, "rev-vdW-DF2": -0.01, "RPBE": -0.03, "ωB97M-V": -0.04}, "agreement": "The slab's 4 methods with dispersion agree on the sign, and span 0.08 eV."}, {"quantity": "segregation energy to the fourth atomic layer", "definition": "As for the value before, at this site.", "eV": {"r²SCAN+rVV10": -0.07, "HSE06-D3(BJ)": -0.09, "rev-vdW-DF2": -0.09, "RPBE": -0.11, "ωB97M-V": -0.08}, "agreement": "The slab's 4 methods with dispersion agree on the sign, and span 0.02 eV. RPBE, without dispersion, has the same sign as r²SCAN+rVV10."}], "states": {"about": "All of these are r²SCAN+rVV10's, unless a key names another method. An atom's number is its place in the cell, and a bonded neighbour is any atom within about 1.3 times the sum of the covalent radii, which at a saddle can be a mere contact. Bader's charges are left out where their basins were doubtful, and on a slab with covalent bonds between like atoms, where their signs can mislead. Löwdin's are on another scale, and are too positive by the electrons that their orbitals miss, as their mean shows. A slab's gap and edges are those of the whole thin slab at its k-points, surface states and underside included, so they aren't the material's own. Those points omit Γ, so they can overstate even the slab's gap, and serve only to compare states. The dipole is the whole cell's, and is positive where its positive end is on top.", "each": [{"state": "B in the second atomic layer (a fourfold site)", "formula": "Ga₇₅BAs₈₈H₂₄", "forms_relaxed_by_dft": 2, "bonded_neighbours_Å": {"B13": "As30 2.08, As3 2.17, As4 2.17, As26 2.23"}, "loewdin_charges_e": {"B13": -0.42, "mean of all atoms": 0.03}, "gap_eV": {"r²SCAN+rVV10": 1.57, "HSE06-D3(BJ)": 1.99}, "band_edges_from_the_vacuum_eV": {"r²SCAN+rVV10": {"highest_filled": -5.38, "lowest_empty": -3.81}, "HSE06-D3(BJ)": {"highest_filled": -5.58, "lowest_empty": -3.59}}, "dipole_e_Å": -0.83, "positions_Å": "As3 4.44 6.56 20.90; As4 7.70 6.56 20.90; B13 6.07 6.28 19.50; As26 6.07 4.26 18.57; As30 6.07 7.84 18.12"}, {"state": "B in the second atomic layer (a threefold site)", "formula": "Ga₇₅BAs₈₈H₂₄", "forms_relaxed_by_dft": 2, "bonded_neighbours_Å": {"B17": "As6 2.00, As31 2.03, As35 2.10"}, "loewdin_charges_e": {"B17": -0.3, "mean of all atoms": 0.03}, "gap_eV": {"r²SCAN+rVV10": 1.38, "HSE06-D3(BJ)": 1.82}, "band_edges_from_the_vacuum_eV": {"r²SCAN+rVV10": {"highest_filled": -5.4, "lowest_empty": -4.02}, "HSE06-D3(BJ)": {"highest_filled": -5.61, "lowest_empty": -3.79}}, "dipole_e_Å": -0.87, "positions_Å": "As6 8.32 9.44 20.76; B17 9.47 9.78 19.17; As31 10.14 8.18 18.12; As35 9.99 11.68 18.42"}, {"state": "B in the fourth atomic layer", "formula": "Ga₇₅BAs₈₈H₂₄", "forms_relaxed_by_dft": 4, "bonded_neighbours_Å": {"B47": "As30 2.12, As59 2.14, As63 2.14, As31 2.16"}, "loewdin_charges_e": {"B47": -0.4, "mean of all atoms": 0.03}, "gap_eV": {"r²SCAN+rVV10": 1.56, "HSE06-D3(BJ)": 1.98}, "band_edges_from_the_vacuum_eV": {"r²SCAN+rVV10": {"highest_filled": -5.38, "lowest_empty": -3.82}, "HSE06-D3(BJ)": {"highest_filled": -5.58, "lowest_empty": -3.6}}, "dipole_e_Å": -0.83, "positions_Å": "As30 6.31 7.99 17.89; As31 9.86 8.01 17.80; B47 8.03 7.99 16.66; As59 8.05 6.17 15.54; As63 8.04 9.81 15.52"}, {"state": "B in the sixth atomic layer", "formula": "Ga₇₅BAs₈₈H₂₄", "forms_relaxed_by_dft": 5, "bonded_neighbours_Å": {"B79": "As64 2.13, As99 2.14, As63 2.16, As95 2.17"}, "loewdin_charges_e": {"B79": -0.39, "mean of all atoms": 0.03}, "gap_eV": {"r²SCAN+rVV10": 1.58, "HSE06-D3(BJ)": 2.0}, "band_edges_from_the_vacuum_eV": {"r²SCAN+rVV10": {"highest_filled": -5.36, "lowest_empty": -3.79}, "HSE06-D3(BJ)": {"highest_filled": -5.57, "lowest_empty": -3.57}}, "dipole_e_Å": -0.82, "positions_Å": "As63 8.30 10.03 15.24; As64 11.79 10.02 15.19; B79 10.05 10.00 13.97; As95 10.05 8.19 12.79; As99 10.09 11.78 12.77"}]}, "run_times": ["r²SCAN+rVV10 relaxation in our DFT code, with the learned potential PET-MAD choosing the steps, 13 runs (188 atoms): 364 to 1,816 s each on 16 vCPUs (AMD EPYC, Intel Xeon).", "r²SCAN+rVV10 single point in our DFT code, with a search for lower electronic states, 13 runs (188 atoms): 427 to 1,632 s each on 16 vCPUs (AMD EPYC, Intel Xeon, Intel Xeon 6975P-C).", "rev-vdW-DF2 single point in our DFT code, with a search for lower electronic states, 4 runs (188 atoms): 350 to 579 s each on 16 vCPUs (AMD EPYC, Intel Xeon).", "RPBE single point in our DFT code, with a search for lower electronic states, 4 runs (188 atoms): 280 to 1,108 s each on 16 vCPUs (AMD EPYC, Intel Xeon).", "HSE06-D3(BJ) single point in our DFT code, with a search for lower electronic states, 4 runs (188 atoms): 58 to 63 s each on one H100.", "ωB97M-V single point in our DFT code, with a search for lower electronic states, 4 runs (188 atoms): 175 to 182 s each on one H100."]}